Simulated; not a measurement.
{"formula": "Tm2Au2In", "space_group": "P4/mbm", "property": "plasma frequency and Fermi velocity", "method": {"name": "r²SCAN", "program": "Our DFT code and BoltzTraP2 26.3.1", "known_error": "In our tests on 28 metals, its plasma frequencies missed the measured ones by 13% in the median and were mostly too high, most of all in the magnets Fe and FeSn, at 1.7 and 2.6 times the measured."}, "notes": ["BoltzTraP2 interpolated the bands from 1573 irreducible k-points. The sums over the Fermi surface are at 300 K, without spin–orbit coupling. The plasma frequency is Drude's, unscreened. All electrons are taken to have one mean free path λ, which isn't calculated. Correlations that make electrons heavier are left out.", "The remaining notes are on the crystal's structure and ground state.", "Tm is calculated as trivalent, with its 4f electrons held in the core, so their moment and levels are left out. Its PAW file is pslibrary's, regenerated with an added f projector that was set by agreement with VASP.", "The ground state's values with spin–orbit coupling are our DFT code's without it, plus the changes that VASP finds in r²SCAN, since our DFT code can't add it with our PAW files that hold 4f electrons in the core."], "structure": {"cell": {"a": 7.839, "c": 3.638}, "sites": [["Tm", "4g", 0.1678, 0.6678, 0], ["Au", "4h", 0.3704, 0.8704, 0.5], ["In", "2b", 0, 0, 0.5]], "relaxed_in": "r²SCAN", "starting_structure": "a calculated one from the Materials Project"}, "values": {"plasma_frequency_eV": 4.2, "rms_fermi_velocity_1e5_m_per_s": 5.43, "resistivity_times_mean_free_path_1e-16_ohm_m2": 16.6, "lowest_plasma_frequency_eV": 3.12, "highest_plasma_frequency_eV": 5.78, "resistivity_times_mean_free_path_along_best_axis_1e-16_ohm_m2": 9.0, "resistivity_times_mean_free_path_along_worst_axis_1e-16_ohm_m2": 28.8}, "ground_state": {"method": "r²SCAN", "program": "our DFT code", "energy_above_hull_meV_per_atom": 0, "magnetic_order_without_4f_moments": "none"}, "notes_on_the_results": {"notes": ["The plasma frequency is 3.12 eV in the ab plane and 5.78 along c, with a root mean square of 4.20. On their own k-mesh, these sums have 0.51 states per eV and atom at the Fermi level.", "The resistivity times λ is 28.8 × 10⁻¹⁶ Ω m² in the ab plane and 9.00 along c, with a harmonic mean of 16.6.", "The remaining notes are on the crystal's structure and ground state.", "The crystal's relaxation began in space group P4_2/mnm with 20 atoms in the primitive cell, and ended within 0.03 Å of the higher symmetry of space group P4/mbm."]}, "run_times": {"this_property": ["Our DFT code, r²SCAN single point with band energies (10 atoms, 192 k-points, bands at 48 k-points): 19 s on 4 vCPUs (AMD EPYC).", "Our DFT code, r²SCAN single point with band energies, 9 runs (10 atoms, 192 k-points): from 11 s (bands at 320 k-points) to 31 s (bands at 787 k-points) on 16 vCPUs (AMD EPYC), summing to 2.8 min.", "BoltzTraP2, band interpolation and Boltzmann transport, 5 runs (10 atoms, 8 bands): from 5 s (48 irreducible k-points) to 19 s (1,573 irreducible k-points) on 4 vCPUs (AMD EPYC), summing to 49 s.", "Together these used 49 vCPU-minutes."]}}